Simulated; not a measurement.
{"formula": "MoO3", "space_group": "Pnma", "property": "an insulator's quasiparticle gap, with spin–orbit coupling", "method": {"name": "G₀W₀ with spin–orbit coupling, starting from the crystal as relaxed in r²SCAN+rVV10", "program": "dft", "run_in": "G₀W₀ with spin–orbit coupling", "as_run": ["G₀W₀ from r²SCAN, by the DFT code, on the structure that r²SCAN+rVV10 relaxed in the DFT code, with the screening's full dependence on frequency and without phonons. Each band edge is then moved as spin–orbit coupling moves it in r²SCAN."], "by_quantity": ["band gap, least direct gap: G₀W₀ from r²SCAN, plus r²SCAN's shift by spin–orbit coupling"], "in_general": "One step of many-body perturbation theory corrects the band edges, usually r²SCAN's. With elements beyond Ni, each then moves as spin–orbit coupling moves it in r²SCAN. Excitons and phonons are left out. On 23 heavy-atom crystals it missed measured gaps by 0.2 eV on average and 0.9 at worst, mostly too wide. Beyond those, CsF's was 0.8 too narrow. Copper's filled d levels make gaps about 1 eV too narrow, probably partly because our basis is incomplete. The DFT code calculates the quasiparticle levels, and r²SCAN's with and without the coupling. Our own scripts extrapolate the first in plane waves and k-points, interpolate them onto the crystal's denser bands, and add the coupling's effect.", "caveats": ["No parameter was fitted to measurement, but r²SCAN is G₀W₀'s usual start here because it came nearest to measured gaps in tests, which may have included this crystal."]}, "notes": ["G₀W₀ from r²SCAN, by the DFT code, on the structure that r²SCAN+rVV10 relaxed in the DFT code, with the screening's full dependence on frequency and without phonons. Each band edge is then moved as spin–orbit coupling moves it in r²SCAN."], "caution": "Some of these results are doubtful; see the notes after them.", "structure": {"cell": {"a": 13.766, "b": 3.677, "c": 3.907}, "sites": [["Mo", "4c", 0.105, 0.25, 0.0779], ["O", "4c", 0.0889, 0.25, 0.5205], ["O", "4c", 0.2256, 0.25, 0.0345], ["O", "4c", 0.4338, 0.25, 0.4999]], "relaxed_in": "r²SCAN+rVV10", "starting_structure": "a measured one from the Crystallography Open Database"}, "values": {"band_gap_by_G₀W₀_plus_r²SCAN's_shift_by_spin–orbit_coupling_in_eV": 3.64, "least_direct_gap_by_G₀W₀_plus_r²SCAN's_shift_by_spin–orbit_coupling_in_eV": 4.61, "excess_of_the_least_direct_gap_over_the_band_gap_by_G₀W₀_plus_r²SCAN's_shift_by_spin–orbit_coupling_in_eV": 0.97}, "notes_on_the_results": {"notes": ["Band gap in G₀W₀, with spin–orbit coupling: 3.64 eV, indirect, from the zone-boundary point k = (0, 0.5, 0.5) to Γ. The least direct gap is 4.61 eV, at Γ. Here k is in the reciprocal axes of the conventional cell. Without the coupling the band gap is 3.64 eV. The steps and the error that follow are of that gap.", "In r²SCAN without rVV10, G₀W₀'s two edge states lie 2.32 eV apart. With bare exact exchange in place of r²SCAN's exchange and correlation they would lie 11.8 eV apart, so screening takes back 8.1 eV. The quasiparticles' weights Z are 0.73 at the top and 0.77 at the bottom.", "Convergence: 30 k-points, with the screening and the empty bands cut off at 100 eV, give an unconverged 3.51 eV. Extrapolating the mesh, from 12 and 30 points, changes that by −0.01 eV. Extrapolating the basis, by runs with harder PAW files and cutoffs of up to 260 eV on a coarser mesh, and by a remainder that is fitted to higher cutoffs in small cells, changes it by +0.14 eV. An edge lies between the mesh's points, where the correction is interpolated. The numerical error is about ±0.07 eV, mostly from the basis."], "on_the_method": {"caveats": ["An edge lies between the mesh's points, where the correction is interpolated. The numerical error is about ±0.07 eV, mostly from the basis."], "uncertainty_of_the_calculation": {"band gap": "0.07 eV"}}}, "run_times": {"this_calculation": ["G₀W₀@r²SCAN quasiparticle energies with their ground state, 4 runs (16 atoms): from 34 s (4 k-points, 513 bands, 100 eV screening cutoff) to 6.0 min (4 k-points, 1,016 bands, 165 eV screening cutoff) on 4 vCPUs (AMD EPYC), summing to 9.6 min.", "G₀W₀@r²SCAN quasiparticle energies with their ground state, 2 runs (16 atoms): 4.2 min (30 k-points, 513 bands, 100 eV screening cutoff) and 4.6 min (4 k-points, 1,947 bands, 260 eV screening cutoff) on 16 vCPUs (AMD EPYC).", "r²SCAN+rVV10 single point with band energies (16 atoms, 50 k-points, bands at 12 k-points): 12 s on 4 vCPUs (AMD EPYC).", "r²SCAN single point, 2 runs (16 atoms): 5 s (50 k-points) and 10 s (196 k-points) on 4 vCPUs (AMD EPYC).", "r²SCAN single point with band energies (16 atoms, 50 k-points, bands at 67 k-points): 10 s on 16 vCPUs (Intel Xeon).", "r²SCAN single point with band energies (16 atoms, 50 k-points, bands at 8 k-points): 6 s on 4 vCPUs (AMD EPYC).", "r²SCAN+SOC single point with band energies (16 atoms, 50 k-points, with a search for the band edges over many further k-points): 2.8 min on 16 vCPUs (AMD EPYC).", "Together these used 3.8 vCPU-hours."]}}